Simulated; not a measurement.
{"formula": "Mg2Ag7Sn2Sb", "space_group": "Cmmm", "property": "relaxed structure and formation energy", "method": {"name": "r²SCAN", "program": "dft", "known_error": "On alloys and other crystals with few anions or none in our tests, it missed measured formation enthalpies by 0.05 eV per atom and volumes by 1.5% on average. Its competing phases and elements may have used any of our builds. Put on one zero, their energies agreed within 0.13 meV per atom in nine of ten, but about one magnetic run in fifty ended in another state."}, "notes": ["A learned potential took the relaxation's first steps, and DFT finished it. No distortion of lower symmetry was looked for, except any that an order of spins or orbitals brings, so the crystal may be unstable against one.", "The values with spin–orbit coupling rest on a further run, with no atom moved. All the others leave it out.", "The hull is built from a list of measured and predicted phases of these elements, in the same method. Most of those were relaxed by a learned potential and then loosely by DFT, which in a few left the potential's cell as it was.", "In our tests the cohesive energies of 22 transition metals missed by 0.4 eV per atom on average, and a compound carries its elements' errors in proportion.", "The states at the Fermi level are averaged over about 0.1 eV.", "A label such as Ag1 counts that element's sites, in the structure's order.", "Our list of phases has no other structure of this formula, so none was compared.", "r²SCAN puts grey tin, the reference for Sn, about 0.1 eV per atom too far below white tin, the metal (against the real difference in Mehl et al., arXiv:2010.07168). So a metal's formation energy can be about 0.1 eV too high for each Sn atom, as our fit to measured intermetallics also finds, with a wide scatter. That changes its energy above the hull only where elemental Sn is a competing phase."], "structure": {"cell": {"a": 5.919, "b": 6.248, "c": 13.116}, "sites": [["Mg", "4k", 0, 0, 0.3145], ["Ag", "2a", 0, 0, 0], ["Ag", "4h", 0.2442, 0, 0.5], ["Ag", "8m", 0.25, 0.25, 0.1624], ["Sn", "4l", 0, 0.5, 0.3148], ["Sb", "2b", 0.5, 0, 0]], "relaxed_in": "r²SCAN", "before_relaxation": {"source": "a calculated one from the Alexandria database", "space_group": "Cmmm", "cell": {"a": 5.972, "b": 6.314, "c": 13.178}, "sites": [["Mg", "4k", 0, 0, 0.313], ["Ag", "2a", 0, 0, 0], ["Ag", "4h", 0.2428, 0, 0.5], ["Ag", "8m", 0.25, 0.25, 0.1621], ["Sn", "4l", 0, 0.5, 0.3156], ["Sb", "2b", 0.5, 0, 0]]}}, "values": {"formation_energy_eV_per_atom": 0.007, "energy_above_hull_meV_per_atom": 137, "cohesive_energy_eV_per_atom": 2.71, "band_gap_eV": 0.0, "states_at_fermi_level_per_eV_per_atom": 0.31, "unenhanced_sommerfeld_coefficient_mJ_per_K2_per_mol_of_atoms": 0.74, "density_g_per_cm3": 7.96, "volume_Å3_per_atom": 20.21, "magnetic_order": "none", "formation_energy_with_spin_orbit_eV_per_atom": 0.009, "band_gap_with_spin_orbit_eV": 0.0, "states_at_fermi_level_with_spin_orbit_per_eV_per_atom": 0.32, "dimensions_of_bonding": 3, "is_polar": false, "nearest_neighbours_Å": {"Mg–Ag": 2.83, "Ag–Sn": 2.86, "Ag–Sb": 2.96}, "neighbours": {"Mg": "6 Ag (2 at 2.83 and 4 at 2.93 Å) and 4 Sn (2 at 2.96 and 2 at 3.12 Å)", "Ag1": "4 Sb (2 at 2.96 and 2 at 3.12 Å) and 8 Ag at 3.03 Å [cuboctahedron]", "Ag2": "2 Mg at 2.83 Å, 2 Sn at 2.86 Å and 4 Ag (1 at 2.89, 1 at 3.03 and 2 at 3.12 Å)", "Ag3": "2 Mg at 2.93 Å, 2 Sn at 2.94 Å, 6 Ag (2 at 2.96, 2 at 3.03 and 2 at 3.12 Å) and 2 Sb at 3.03 Å [cuboctahedron]", "Sn": "6 Ag (2 at 2.86 and 4 at 2.94 Å) and 4 Mg (2 at 2.96 and 2 at 3.12 Å)", "Sb": "12 Ag (2 at 2.96, 8 at 3.03 and 2 at 3.12 Å) [cuboctahedron]"}, "lowest_mixture_of_other_formulas": [{"formula": "Ag", "share_of_atoms": 0.403}, {"formula": "Mg3Ag13", "space_group": "P4mm", "share_of_atoms": 0.222, "formation_energy_eV_per_atom": -0.098, "structure_is_by_analogy": true}, {"formula": "Mg3Sb2", "space_group": "Ia-3", "share_of_atoms": 0.208, "formation_energy_eV_per_atom": -0.517, "structure_is_from": "the Materials Project"}, {"formula": "Sn", "share_of_atoms": 0.167}], "energy_above_that_mixture_meV_per_atom": 137}, "notes_on_the_results": {"notes": ["The formation energy is relative to hcp Mg, fcc Ag, grey Sn and rhombohedral Sb.", "The Mg₃Sb₂ in the mixture lies 21 meV per atom below its usual form, which is in space group P-3m1 (COD 1539534).", "No lower state came from starting with parallel spins."]}, "run_times": {"relaxation_and_ground_state": ["The learned potential PET-MAD, first guess at the structure, which DFT may not use (12 atoms): 12 s on 4 vCPUs (AMD EPYC).", "r²SCAN single point, 4 runs (12 atoms): from 21 s (128 k-points, light settings) to 40 s (128 k-points, spin-polarised, light settings) on 4 vCPUs (Intel Xeon), summing to 2.1 min.", "r²SCAN single point (12 atoms, 432 k-points): 16 s on 16 vCPUs (Intel Xeon).", "r²SCAN relaxation, 2 runs (12 atoms): 7 s (216 k-points, 6 steps) and 28 s (432 k-points, 5 steps) on 16 vCPUs.", "r²SCAN single point with band energies (12 atoms, 196 k-points, bands at 170 k-points): 19 s on 16 vCPUs (Intel Xeon).", "r²SCAN single point with density of states (12 atoms, 147 k-points, 1,176-point k-mesh for the density of states): 28 s on 16 vCPUs (Intel Xeon).", "r²SCAN+SOC single point with density of states (12 atoms, 147 k-points, 1,176-point k-mesh for the density of states): 1.9 min on 16 vCPUs (Intel Xeon).", "Together these used 65 vCPU-minutes."]}}